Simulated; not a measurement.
{"formula": "MoAl12", "space_group": "Im-3", "property": "orbital make-up of the electronic states", "method": {"name": "r²SCAN, with Löwdin's projections of the states", "program": "our DFT code", "known_error": "In our tests on 61 crystals, our DFT code and VASP agreed within 0.05 eV on a centre and 1 point on a share nine times in ten, but another choice of orbitals often changes a share by 10 to 60% of itself, and typically moves a centre by 0.1 eV, or by 0.3 for an early metal's d and 0.7 for a metal's p."}, "notes": ["Our DFT code projects the states on free atoms' orbitals, made orthogonal by Löwdin's method, and our own script averages over energy, so counts and shares are approximate.", "A shell's centre is the mean energy of the middle 80% of its filled states, over all its element's atoms, and its marks are the means around their 10% and 90% points. Its count includes its share of the bonds, so a formally empty shell has one too.", "Energies are from the Fermi level, and states are counted down to −17 eV. A shell may have gaps between its marks, so its centre is a mean and needn't be a level. Weight in a distant band can pull a mark far out, and the centre too.", "Densities of states are of both spins, and are converged to about 5%, except beside narrow peaks and in dips. Those at the Fermi level are averaged over about 0.1 eV, so beside a steep edge they take in its tail.", "The rest of the states lies in shells that aren't named, such as most elements' outer s, or in no orbital, as between the atoms. Most metals' empty p shells aren't projected on, so their neighbours' counts and shares take in part of that weight."], "structure": {"cell": {"a": 7.536}, "sites": [["Mo", "2a", 0, 0, 0], ["Al", "24g", 0, 0.1867, 0.3073]], "relaxed_in": "r²SCAN", "starting_structure": "a calculated one from the Materials Project"}, "values": {"filled_shells": {"Mo 4d": {"electrons_per_atom": 5.9, "centre_eV": -2.2, "lower_mark_eV": -5.1, "upper_mark_eV": -0.5}, "Al 3p": {"electrons_per_atom": 2.1, "centre_eV": -3.86, "lower_mark_eV": -8.3, "upper_mark_eV": -0.7}}, "states_at_the_fermi_level_per_eV_per_atom": 0.27, "mean_states_per_eV_per_atom_in_ranges_from_the_fermi_level": {"−1.5 to 0 eV": 0.49, "−0.3 to 0 eV": 0.34, "0 to 0.3 eV": 0.25, "0 to 1.5 eV": 0.25}, "shares_at_the_fermi_level_percent": {"Al 3p": 64, "Mo 4d": 13, "the rest": 22}, "states_at_the_fermi_level_per_eV_per_atom_of_its_element": {"Mo 4d": 0.47, "Al 3p": 0.19}}, "ground_state": {"method": "r²SCAN", "program": "our DFT code", "energy_above_hull_meV_per_atom": 15, "magnetic_order": "none"}, "notes_on_the_results": {"notes": ["Within 1.5 eV of the Fermi level the density of states, per eV and atom and averaged over about 0.1 eV, is highest (0.65) at −0.75 eV. Within 1.5 eV of the Fermi level it is lowest (0.17) at +0.45 eV."]}, "run_times": {"this_property": ["Our DFT code, r²SCAN single point with density of states (13 atoms, 7×7×7 k-mesh, 13×13×13 k-mesh for the density of states): 9 s on 16 vCPUs (AMD EPYC)."]}}